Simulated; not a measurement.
{"formula": "InAl3As4", "space_group": "P-43m", "property": "point defect", "of": {"defect": "Si on Al's site"}, "method": {"name": "r²SCAN supercell at one k-point, searched from several starting structures in PBEsol, corrected for its size, and set against HSE06's band edges, with the energies of the states that are stable or nearly so from a larger supercell of 96 atoms", "program": "VASP 6.6.1, with our DFT code for the band edges and the permittivity, and pydefect 0.10.1 for the correction", "known_error": "Twenty donors' levels were 0.15 eV from measured ones on average, but the seven deeper than 0.1 eV were 0.4 off and the worst 1.4; formation energies were 0.5 eV off for Schottky and Frenkel pairs, nearly all in halides, and a like calculation of neutral oxygen vacancies was 0.8 eV off; those tests had no larger supercell."}, "notes": ["Charges from +1 to −1 were calculated, in a supercell of 48 atoms whose images lie 10.0 Å apart. There, at one mean-value k-point, away from Γ, VASP relaxed ten defect structures with PBEsol, and then, with r²SCAN, the best at each charge that the defect held. A relaxation stops, often at its first step in the second functional, once it is predicted to gain under 4 meV more in the first or 8 meV in the second, and that gain is counted. One that runs out of steps may have up to 50 meV left. The size correction (after Kumagai and Oba) uses a static permittivity of 11.2.", "Only the nearest neighbours are listed, so longer bonds may be left out.", "The remaining notes are on the crystal's structure and ground state.", "The gap in r²SCAN is typically 20 to 30% too narrow, by our tests."], "values": {"host_band_gap_eV": 2.18, "stable_charges": [1, -1], "further_charges_may_be_stable": true, "transition_levels": [{"charges": "+1/-1", "above_valence_band_eV": 2.02, "below_conduction_band_eV": 0.16}], "formation_energy_with_fermi_level_at_valence_band_top_eV": {"+1": -0.57, "0": 1.51, "-1": 3.47}, "formation_energy_with_fermi_level_in_mid_gap_eV": 0.52, "growth_for_these_energies": {"favours_the_defect": "most", "chemical_potentials_from_elements_at_0_K_eV": {"Si": 0.0, "Al": -1.0}, "in_equilibrium_with": ["the phases into which the crystal would decompose, in its place", "solid InAs from the Materials Project", "solid SiAs (structure by analogy)"]}, "capture_of_a_carrier": {"charge_before": -1, "captures": "hole", "zero_phonon_line_eV": 1.96, "relaxation_energy_eV": 1.16, "mean_phonon_energy_meV": 18, "huang_rhys_factor": 63.7, "classical_barrier_to_nonradiative_capture_eV": 0.14, "emission_peak_if_radiative_eV": 0.8, "emission_width_at_300_K_eV": 0.59}}, "structure": {"cell": {"a": 5.78}, "sites": [["In", "1a", 0, 0, 0], ["Al", "3c", 0, 0.5, 0.5], ["As", "4e", 0.2606, 0.2606, 0.2606]], "relaxed_in": "r²SCAN", "starting_structure": "an ordered model of a disordered alloy, made by putting other elements into a structure from the Materials Project or the Crystallography Open Database and relaxing it with the learned potential PET-OMat"}, "ground_state": {"method": "r²SCAN", "program": "our DFT code", "energy_above_hull_meV_per_atom": 11, "magnetic_order": "none"}, "notes_on_the_results": {"notes": ["Aligned by the mean electrostatic potential, HSE06's valence-band top lies 0.21 eV below r²SCAN's, and its conduction-band bottom 0.08 eV above r²SCAN's, whose gap is 1.88 eV with the supercell's settings. Unless it is said below, a deep level stays put while those edges move, so its depth changes by that edge's shift.", "With r²SCAN, VASP also relaxed the states that are stable or nearly so in a larger supercell, of 96 atoms whose images lie 14.2 Å apart, and corrected them likewise. That changed their energies by 0.00 eV at +1, −0.06 eV at 0 and −0.04 eV at −1. The results include those changes, while the structures, the relaxation that follows a capture and any other state's energy are the first cell's. Counting from the valence-band top, the first cell alone gave (+1/−1) at 2.04 eV.", "The level (+1/−1) takes more than one electron at once, but there the charge 0 lies 0.06 eV higher, so near that a negative U isn't shown.", "At a charge of +1, it has 4 As at 2.40 Å, where Al had 4 As at 2.47 Å. At a charge of −1, it has 3 As at 2.41 to 2.46 Å, where Al had 4 As at 2.47 Å (of which 1 As is now 3.75 Å away), and lies 1.4 Å off the site.", "These energies put the crystal 11 meV per atom above its competing phases of other formulas, which is within the functional's error, so it is taken as level with them, which narrows the chemical potentials' range or fixes them.", "At a charge of −1 the defect can capture a hole from the valence-band top, which frees 1.96 eV. The atoms then move, by 8.2 amu^½ Å in mass-weighted distance, and give 1.16 eV to phonons, so the emission peaks at 0.80 eV. Of that relaxation, 0.04 eV is the correction for the cell's size, mostly for the ions' polarisation beyond it. The motion and its forces are only those within the cell. By the forces that set off that motion, the phonons' mean energy is 18 meV, and so the Huang–Rhys factor is 64. That makes the band 0.34 eV wide at half its height in the cold, and 0.59 eV at 300 K. The two states' parabolas cross 0.14 eV up, which is the classical barrier to capture without light. Any error in HSE06's gap passes into these energies. This capture is at the level (0/−1), 1.96 eV above the valence-band top and 0.22 eV below the conduction-band bottom. That isn't among the levels above, since the state at a charge of 0 misses being stable by 0.06 eV where it comes nearest. In that state, with one unpaired electron and 31% of the atoms' spin on one Si, it has 4 As at 2.43 to 2.46 Å, where Al had 4 As at 2.47 Å. Stiff modes rule the phonons' mean energy, so the Huang–Rhys factor is a lower bound. In our tests in GaN, this method's emission peaks were 0.15 to 0.9 eV too low.", "With the Fermi level less than 0.57 eV above the valence-band top its energy is below zero, so it would form until it had pushed the Fermi level back."]}, "run_times": {"this_property": ["Our DFT code, r²SCAN single point (8 atoms, 54 k-points): 5 s on 4 vCPUs (AMD EPYC).", "Our DFT code, HSE06 single point (8 atoms, 54 k-points): 14 s on 16 vCPUs (AMD EPYC).", "Our DFT code, r²SCAN single point with band energies (8 atoms, 5×5×5 k-mesh, bands at 4 k-points): 5 s on 4 vCPUs (AMD EPYC).", "Our DFT code, r²SCAN DFPT Γ-point phonons, permittivity and Born charges with their ground state (8 atoms, 5×5×5 k-mesh, further k-points of its own for the field's response): 29 s on 16 vCPUs (AMD EPYC).", "pydefect, finite-size charge corrections, 12 runs: 2 to 3 s each on 4 vCPUs (AMD EPYC), summing to 26 s.", "Its runs, timed or not, include those on the perfect crystal, and any on an element, but not those behind its hull of competing phases."]}}